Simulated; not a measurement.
{"formula": "HgCdTe2", "space_group": "Cm", "property": "spin–orbit splittings at the band edges", "method": {"name": "r²SCAN with spin–orbit coupling", "program": "dft", "known_error": "In our tests on 11 semiconductors with no atom heavier than tellurium, r²SCAN's split-off energies were typically 5% under the measured ones (in Carrier and Wei, arXiv:cond-mat/0403409), while its gaps are usually too narrow, and its spin splittings have had only one test against measurement (Sakano et al., arXiv:1205.3005)."}, "notes": ["The bands, and so the gap, were made self-consistent with spin–orbit coupling, with no atom moved.", "The remaining notes are on the crystal's structure and ground state.", "The ground state's two gaps alone don't show whether spin–orbit coupling has inverted the bands.", "With spin–orbit coupling a gap in r²SCAN+rVV10 is usually too narrow, unless the bands are inverted, so it needn't be nearer the real one than the gap without."], "caution": "Some of these results are doubtful; see the notes after them.", "structure": {"cell": {"a": 17.09, "b": 4.605, "c": 7.965, "beta": 117.7}, "sites": [["Hg", "2a", 0, 0, 0], ["Hg", "2a", 0.25, 0, 0.5845], ["Cd", "2a", 0.4999, 0, 0.4989], ["Cd", "2a", 0.7499, 0, 0.0842], ["Te", "2a", 0.1871, 0, 0.1875], ["Te", "2a", 0.437, 0, 0.77], ["Te", "2a", 0.6866, 0, 0.688], ["Te", "2a", 0.9367, 0, 0.271]], "relaxed_in": "r²SCAN+rVV10", "starting_structure": "a calculated one from the Alexandria database"}, "values": {"r²SCAN_gap_without_the_coupling_eV": 0.35, "r²SCAN_gap_with_the_coupling_eV": 0.11, "valence_top_at": "Γ", "conduction_bottom_at": "Γ", "valence_spin_splitting_meV": 0, "valence_spin_splitting_coefficient_α_eV_Å": 0.73, "conduction_spin_splitting_meV": 6, "conduction_spin_splitting_coefficient_α_eV_Å": 1.3}, "ground_state": {"method": "r²SCAN+rVV10", "program": "dft", "energy_above_hull_meV_per_atom": 9, "magnetic_order": "none"}, "notes_on_the_results": {"notes": ["In so narrow a gap the coupling may have inverted the bands, which this calculation doesn't check.", "r²SCAN's gap with the coupling, 0.11 eV, is well under HSE06's with spin–orbit coupling, 0.42, which can make the spin splittings many times too large.", "Without the coupling, the valence edge at Γ has three levels within 92 meV. With it, the second pair of levels there lies 63 meV lower than the first, and the third 823 meV lower. The closest fit to one threefold level has a split-off energy of 788 meV. That doesn't count as a value, since the coupling may have carried them past the other edge.", "Without the coupling, the conduction edge isn't a threefold level that lies clear of the other bands, so it gets no split-off energy.", "Spins at the valence edge: the band's two branches lie within 1 meV of each other. Near Γ they part by 2αk, with a linear coefficient α of 0.73 eV Å along [0 1 0] and next to nothing across it. The spins keep mostly to one axis, roughly along [1 0 1]. Their component along it makes up 100% of their squared length, with each direction of k weighted by its splitting squared. By the same measure, Rashba's pattern makes up 49%.", "Spins at the conduction edge: the band's two branches lie 5.7 meV apart. Near Γ they part by 2αk, with a linear coefficient α of 1.29 eV Å roughly along [0 0 1], 1.18 along [0 1 0], and next to nothing at right angles to both. The spins circle round the point at right angles to k, in Rashba's pattern. Their component along any one axis makes up at most 55% of their squared length, with each direction of k weighted by its splitting squared. By the same measure, Rashba's pattern makes up 95%.", "The remaining notes are on the crystal's structure and ground state.", "Another structure of this formula, one from the Materials Project in space group R3m, lies 5 meV per atom below the crystal.", "In r²SCAN+rVV10, a gap as narrow as this crystal's is often half the real one, or less."]}, "run_times": {"this_property": ["r²SCAN single point, 2 runs (8 atoms): 11 s (45 k-points) and 24 s (135 k-points) on 4 vCPUs (AMD EPYC).", "r²SCAN single point with band energies (8 atoms, 80 k-points, bands at 141 k-points): 17 s on 16 vCPUs (AMD EPYC).", "r²SCAN single point with band energies (8 atoms, 80 k-points, bands at 5 k-points): 17 s on 4 vCPUs (AMD EPYC).", "r²SCAN+SOC single point with band energies (8 atoms, 60 k-points, with a search for the band edges over many further k-points): 53 s on 16 vCPUs (AMD EPYC).", "Together these used 22 vCPU-minutes."]}}